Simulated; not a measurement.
{"formula": "Zn3P2", "space_group": "Ia-3", "property": "Bader charges", "method": {"name": "r²SCAN, with Bader's analysis of the density", "program": "our DFT code", "known_error": "In our tests on over 100 crystals, our DFT code's and VASP's mean charges of an element differed by 0.01 e in the median, and by about 0.3 e at most, in perchlorates, where our DFT code's match a calculation with all the electrons."}, "notes": ["Sites are numbered by element in the order of the structure's list, and are given only where an element's atoms differ by 0.05 e or more.", "A Bader charge is not an oxidation state: in a salt it's usually smaller, and in an alloy it also counts how the atoms share the space.", "Our own script averages the atoms' charges, and gives any maximum of the density on a bond between two like atoms of a non-metal or metalloid to those atoms.", "The remaining notes are on the crystal's structure and ground state.", "A real form can lie above another if it is made at high pressure or temperature. DFT can also misrank two forms, as r²SCAN puts rutile above anatase, and hcp Co above bcc."], "structure": {"cell": {"a": 11.344}, "sites": [["Zn", "48e", 0.1089, 0.1442, 0.6186], ["P", "8a", 0, 0, 0], ["P", "24d", 0.2591, 0, 0.25]], "relaxed_in": "r²SCAN", "starting_structure": "a calculated one from the Alexandria database"}, "values": {"mean_charges_e": {"Zn": 0.7, "P": -1.05}, "charges_of_unlike_sites_e": {"P1": -1.12, "P2": -1.03}, "mean_basin_volumes_Å3": {"Zn": 14.2, "P": 24.3}}, "ground_state": {"method": "r²SCAN", "program": "our DFT code", "energy_above_hull_meV_per_atom": 26, "magnetic_order": "none"}, "notes_on_the_results": {"notes": ["The remaining notes are on the crystal's structure and ground state.", "The crystal lies 26 meV per atom above another structure of this formula, a measured one (COD 1539991) in space group P4_2/nmc.", "At its size, the gap in r²SCAN is typically 20 to 40% too narrow, by our tests, and can be under half the real one."]}, "run_times": {"this_property": ["Our DFT code, r²SCAN single point with Bader charges (40 atoms, 4×4×4 k-mesh): 14 s on 16 vCPUs (AMD EPYC)."]}}